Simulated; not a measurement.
{"formula": "MgZrPt", "space_group": "Pnma", "property": "electric field gradients and quadrupole couplings", "method": {"name": "r²SCAN", "program": "dft", "known_error": "These runs use's own PAW data, which differ from the ground state's."}, "notes": ["The gradients are for atoms at rest. Vzz is the tensor's principal value of largest size. A coupling is the size of eQVzz/h, for the isotope's tabulated quadrupole moment Q (Stone, IAEA, INDC(NDS)-0833, 2021).", "Spin–orbit coupling is left out, which can move the gradients at and beside Pt. In our tests it moved some heavy elements' by next to nothing, and Bi's in Bi₂Se₃ by over half.", "We haven't compared a gradient at Pt with measurement, so the known error doesn't cover it."], "caution": "Some of these results are doubtful; see the notes after them.", "structure": {"cell": {"a": 6.525, "b": 4.355, "c": 8.072}, "sites": [["Mg", "4c", 0.1381, 0.25, 0.0624], ["Zr", "4c", 0.0244, 0.25, 0.6738], ["Pt", "4c", 0.2267, 0.25, 0.3873]], "relaxed_in": "r²SCAN", "starting_structure": "a calculated one from the Alexandria database"}, "values": {"sites": {"Mg": {"Vzz_1e21_V_per_m2": -0.95, "asymmetry": 0.79, "isotope": "25Mg", "quadrupole_coupling_size_MHz": 4.56, "highest_NQR_line_MHz": 1.25}, "Zr": {"Vzz_1e21_V_per_m2": 5.44, "asymmetry": 0.01, "isotope": "91Zr", "quadrupole_coupling_size_MHz": 23.1, "highest_NQR_line_MHz": 6.94}, "Pt": {"Vzz_1e21_V_per_m2": 18.2, "asymmetry": 1.0}}}, "ground_state": {"method": "r²SCAN", "program": "dft", "energy_above_hull_meV_per_atom": 36, "magnetic_order": "none"}, "notes_on_the_results": {"notes": ["By Löwdin's projections in the DFT code, Pt's d orbitals hold 9.08 electrons, and dxy + dx²−y² − (dxz + dyz)/2 − dz² is +0.05, with z along the axis of Vzz. These counts move charge from anions to cations, so they compare only between sites with like neighbours, and to about 0.03 electron. A positive imbalance makes Vzz more positive, but uneven p orbitals, which aren't counted, often outweigh it.", "The gradient at Pt is what is left of large parts that cancel.", "At Mg and Zr, a coarser mesh of k-points may change the gradient by up to a quarter, or by 0.04 × 10²¹ V/m² where it is small.", "Where the asymmetry is near 1, Vzz's sign and axis say little.", "The remaining notes are on the crystal's structure and ground state.", "The crystal lies 36 meV per atom above another structure of this formula, one built by analogy with a form of CaPtGa, in space group Pnma too but with its atoms arranged differently."]}, "run_times": {"this_property": ["r²SCAN single point with electric field gradients (12 atoms, 840 k-points): 69 s on 4 vCPUs (Intel Xeon).", "r²SCAN single point with electric field gradients on a coarser k-mesh as a check (12 atoms, 360 k-points): 40 s on 4 vCPUs (Intel Xeon).", "r²SCAN single point (12 atoms, 360 k-points): 46 s on 4 vCPUs (AMD EPYC).", "Together these used 10 vCPU-minutes."]}}